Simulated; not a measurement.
{"step": "Si–H + HF → Si–F + H₂", "site": "a dangling bond on Si, backed by three O", "place": "2.6 Å into the amorphous SiO₂ from interface 1, Si(001) under SiO₂", "stack": "SiO₂ on Si(001) (model 2)", "series": ["a molecule that takes the H off one passivated site (at H141, a dangling bond on Si, backed by three O) in a stack of SiO₂ on Si(001) (model 2), by the molecule", "the step X–H + HF → X–F + H₂ (X is the site's own atom), at the dangling bonds in a stack of SiO₂ on Si(001) (model 2)"], "model": "The clean cell has 257 atoms and is 12.2 × 12.2 Å in the plane. It repeats 18 Å of Si and 12 Å of amorphous SiO₂, with no vacuum. In the plane the Si has r²SCAN's lattice constant (a = 5.444 Å). The film is one small, fully bonded network of about 2.2 g/cm³, which stands in for the glass. The channel's atoms with one, two and three bonds to O number 5, 4 and 3 at interface 1, and 3, 4 and 5 at interface 2. The cell is one of 48 networks that were annealed by switching bonds under a model of springs, with six H atoms on chosen sorts of site. The learned potential PET-MAD relaxed the lowest, and r²SCAN chose among eight for a low energy, a clean gap, a small field in the channel and a usual density. The cell was aged until 47 anneals and pushes with PET-MAD proposed nothing that r²SCAN put 0.01 eV lower. r²SCAN then relaxed its atoms and its period. A real interface has many local structures, and this is only one.", "method": "Plane-wave PAW DFT in our DFT code, with waves that fade out about a cutoff of 510 eV and end at 561, the one k-point (¼, ¼, ¼) and 0.01 eV of Gaussian smearing. A model of springs sketched routes for this step, with its possible partners and the sides from which they meet. A learned potential followed those, and proposed 2 routes. The meta-GGA r²SCAN took a single point at each one's top, and relaxed the ends of each, with all atoms free in a fixed lattice. It ran a climbing-image nudged elastic band of five inner images on 2 of them, and the one with about the lowest top is given, with a preference for the named bonds and for low ends. The screened hybrid HSE06 then relaxed that route's ends and band again. The values in the double range-separated hybrid HISS are single points on HSE06's structures. The values in r²SCAN+rVV10 and the GGA RPBE are single points on r²SCAN's structures. The periodic images of each stage's fitted dipole are removed by this study's own model of layered dielectrics. Every functional's start, top and end were solved with a search for lower electronic states. This is one step at one site of one model, and another mechanism can be lower. The energies have no vibrations, tunnelling or temperature.", "known_errors": "Against 10 measured activation energies of H₂'s reaction with dangling bonds and of the H's loss, with zero-point terms, HSE06 was 0.35 eV off on average (16% of their size). That missed our marks, but beat predicting no change between like cases. The others' mean misses were: HISS 0.36 eV (17%), r²SCAN 0.39 eV (18%). At the Si and Ge of a channel, its barriers counted from H₂ in the gas were on average 0.33 eV too low (21%), and its energies to free an H atom 0.48 eV too high (18%). Some of the measured barriers count from H₂ dissolved in the oxide, which could move that first error by 0.1 eV (6%) either way. Those are all in Si, SiGe, SiC or SiO₂, and no other material's, passivant's or step's energy was checked. In 162 cases drawn at random, a wider search from another seed found a top over 0.1 eV lower in r²SCAN for 11, by up to 1.05 eV (65% of its barrier). In 124 cases, VASP's r²SCAN barrier on the same structures differed by 0.01 eV on average (0.9%). A site alone was relaxed once from the clean stack's structure, with no search for lower forms. ", "conventions": "The reaction energy is the end's less the start's. Each is this route's own local minimum, with the reactants or the products side by side, and their lowest form can lie well under it. Atoms keep their numbers in the clean stack, but for added ones and the site's own H, which follow those, and z runs across the layers. Each near atom is given in one periodic image, so a bond may cross the cell's edge. An IAO charge is an atom's charge in our DFT code's intrinsic atomic orbitals.", "bonds_in_HSE06": {"broken": ["Si140–H258", "F259–H260"], "formed": ["Si140–F259", "H258–H260"]}, "barrier_eV": {"HSE06": 1.65, "HISS": 1.71, "r²SCAN": 1.52, "r²SCAN+rVV10": 1.51, "RPBE": 1.75}, "reverse_barrier_eV": {"HSE06": 2.75, "HISS": 2.9, "r²SCAN": 2.78, "r²SCAN+rVV10": 2.78, "RPBE": 2.71}, "reaction_energy_eV": {"HSE06": -1.1, "HISS": -1.19, "r²SCAN": -1.27, "r²SCAN+rVV10": -1.28, "RPBE": -0.96}, "eV over the neutral passivated site alone and HF in the gas": {"start": {"HSE06": -0.14, "HISS": -0.16, "r²SCAN": -0.26, "r²SCAN+rVV10": -0.39, "RPBE": 0.03}, "top": {"HSE06": 1.51, "HISS": 1.56, "r²SCAN": 1.26, "r²SCAN+rVV10": 1.12, "RPBE": 1.78}, "end": {"HSE06": -1.24, "HISS": -1.34, "r²SCAN": -1.52, "r²SCAN+rVV10": -1.67, "RPBE": -0.93}}, "eV over the neutral passivated site alone and H₂ in the gas": {"start": {"HSE06": 1.16, "HISS": 1.23, "r²SCAN": 1.26, "r²SCAN+rVV10": 1.18, "RPBE": 1.19}, "top": {"HSE06": 2.82, "HISS": 2.94, "r²SCAN": 2.78, "r²SCAN+rVV10": 2.68, "RPBE": 2.94}, "end": {"HSE06": 0.06, "HISS": 0.04, "r²SCAN": 0.0, "r²SCAN+rVV10": -0.1, "RPBE": 0.23}}, "reaction_energy_between_the_separated_parts_eV": {"HSE06": -1.3, "HISS": -1.38, "r²SCAN": -1.52, "r²SCAN+rVV10": -1.57, "RPBE": -1.16}, "agreement_of_the_functionals": {"spread_of_the_barrier": "0.24 eV, or 15% of HSE06's barrier", "all_give_the_reaction_energy_one_sign": true}, "paths": {"HSE06": {"distance_along_it_angstrom": [0.0, 2.15, 4.17, 6.17, 8.67, 11.2, 12.37], "uncorrected_energy_eV": [0.0, 0.08, 1.65, -0.14, -0.52, -1.08, -1.1], "lengths_angstrom": {"Si140–H258": [1.46, 1.46, 1.65, 2.44, 2.53, 3.35, 4.29], "Si140–F259": [4.58, 2.91, 1.88, 1.58, 1.57, 1.57, 1.57], "H258–H260": [3.56, 2.52, 0.98, 0.74, 0.74, 0.74, 0.74], "F259–H260": [0.93, 0.94, 1.19, 2.08, 2.45, 3.91, 3.89]}}, "r²SCAN": {"distance_along_it_angstrom": [0.0, 2.61, 5.05, 7.19, 9.58, 11.87, 13.08], "uncorrected_energy_eV": [0.0, 0.01, 1.52, -0.31, -0.66, -1.23, -1.27], "lengths_angstrom": {"Si140–H258": [1.47, 1.47, 1.65, 2.45, 2.54, 3.21, 4.14], "Si140–F259": [5.29, 3.16, 1.89, 1.58, 1.58, 1.58, 1.58], "H258–H260": [4.0, 2.68, 0.98, 0.74, 0.74, 0.74, 0.74], "F259–H260": [0.93, 0.94, 1.2, 2.08, 2.41, 3.64, 3.76]}}}, "hydrogen's_vibrations_in_r²SCAN": {"moving_atoms_with_all_others_held": ["H258", "H260"], "harmonic_modes_per_cm": {"start": [430, 481, 821, 836, 2281, 3753], "top": ["812i", 356, 1119, 1213, 1836, 2070], "end": [149, 199, 243, 315, 353, 4424]}, "zero_point_energy_to_add_eV": {"barrier": {"H": -0.125, "D": -0.088}, "reverse_barrier": {"H": 0.056, "D": 0.04}, "reaction_energy": {"H": -0.181, "D": -0.128}}}, "rates": {"about": "Estimates as (kT/h) exp(−barrier/kT), with any zero-point term above, and with no entropy or tunnelling. They are for atoms that already lie as at that end, so the supply of a reactant isn't in them. A barrier under 0.15 eV has none, nor has a path with no top between its ends, or an end that is held or that lies over a dip. The isotope ratio is from the harmonic partition functions of the modes above. An error of 0.1 eV is a factor of 18 at 125 °C, and of 6 at 400 °C.", "forward at 125 °C": {"log10_per_second": {"HSE06": -6.4, "HISS": -7.1, "r²SCAN": -4.7, "r²SCAN+rVV10": -4.6, "RPBE": -7.7}, "spread_in_decades": 3.1, "rate_over_that_with_D_for_every_moving_H": 3.5}, "forward at 400 °C": {"log10_per_second": {"HSE06": 1.7, "HISS": 1.3, "r²SCAN": 2.7, "r²SCAN+rVV10": 2.8, "RPBE": 1.0}, "spread_in_decades": 1.8, "rate_over_that_with_D_for_every_moving_H": 2.4}, "reverse at 125 °C": {"log10_per_second": {"HSE06": -22.6, "HISS": -24.5, "r²SCAN": -23.0, "r²SCAN+rVV10": -23.0, "RPBE": -22.1}, "spread_in_decades": 2.4, "rate_over_that_with_D_for_every_moving_H": 1.5}, "reverse at 400 °C": {"log10_per_second": {"HSE06": -7.9, "HISS": -9.0, "r²SCAN": -8.1, "r²SCAN+rVV10": -8.1, "RPBE": -7.6}, "spread_in_decades": 1.4, "rate_over_that_with_D_for_every_moving_H": 1.7}}, "electrons_in_HSE06": {"gap of Si, eV": 1.13, "start": {"iao_charges": {"H258": -0.18, "F259": -0.52, "H260": 0.48, "Si140": 1.57}}, "top": {"iao_charges": {"H258": -0.15, "F259": -0.51, "H260": 0.31, "Si140": 1.74}}, "end": {"iao_charges": {"H258": -0.01, "F259": -0.54, "H260": 0.01, "Si140": 1.9}}}, "ends_in_HSE06": {"start": [{"atom": "H258", "bonds_angstrom": {"Si140": 1.465}}, {"atom": "F259", "bonds_angstrom": {"H260": 0.928}}, {"atom": "H260", "bonds_angstrom": {"F259": 0.928}}, {"atom": "Si140", "bonds_angstrom": {"H258": 1.465, "O244": 1.608, "O224": 1.613, "O200": 1.619}, "bond_angles_degrees": [106.8, 107.7, 108.8, 109.7, 111.5, 112.3]}], "end": [{"atom": "H258", "bonds_angstrom": {"H260": 0.743}}, {"atom": "F259", "bonds_angstrom": {"Si140": 1.573}}, {"atom": "H260", "bonds_angstrom": {"H258": 0.743}}, {"atom": "Si140", "bonds_angstrom": {"F259": 1.573, "O244": 1.594, "O224": 1.6, "O200": 1.606}, "bond_angles_degrees": [107.4, 108.4, 108.6, 109.3, 110.2, 112.9]}]}, "near_atoms_in_HSE06_angstrom": {"start": {"H260": [0.35, -2.75, 0.85], "H258": [-0.06, 0.64, -0.16], "F259": [0.55, -3.4, 0.22], "Si140": [0.12, 0.78, -1.61], "O250": [0.21, -1.34, 2.13], "O244": [-0.94, -0.16, -2.38], "O200": [1.64, 0.37, -1.98], "O224": [-0.1, 2.29, -2.12], "O245": [-2.26, -0.46, 2.0], "Si130": [1.71, -0.79, 2.43], "O204": [-0.7, 2.19, 2.22], "O240": [2.71, -1.12, 1.21], "O194": [1.57, 0.81, 2.63], "Si158": [-1.29, -1.48, 2.75], "O197": [-3.46, -0.19, -0.38], "H134": [-0.97, -2.63, -2.07], "O192": [-3.04, 1.87, 1.11], "Si167": [-1.91, 2.96, 1.45], "O210": [-1.43, 3.71, 0.11], "Si157": [2.5, -0.2, -3.23], "O203": [-1.73, -2.98, 2.37], "Si146": [-1.99, -0.25, -3.61], "Si161": [0.91, 3.52, -2.39], "O189": [2.32, 3.2, -1.69], "O220": [-3.47, -0.5, -2.99], "Si162": [-4.35, -0.61, -1.65], "O225": [3.02, -3.18, -1.67], "O219": [-5.67, 0.33, -1.81], "O255": [-2.69, 3.65, -4.58], "O179": [-3.13, 5.25, -2.56], "Si122": [-3.73, 4.72, -3.95], "O221": [-5.11, 3.93, -3.62]}, "top, those over 0.1 Å from the start": {"H260": [0.0, 0.0, 0.0], "H258": [-0.24, 0.95, -0.07], "F259": [0.43, -0.93, -0.61], "Si140": [0.18, 0.63, -1.63], "O250": [0.2, -1.24, 2.23], "O200": [1.72, 0.54, -2.12], "O224": [-0.1, 2.21, -1.93], "Si161": [0.87, 3.44, -2.32]}, "end, those over 0.1 Å from the start": {"H260": [-3.12, 2.51, -1.65], "H258": [-3.84, 2.42, -1.82], "F259": [-0.06, 0.67, -0.12], "O250": [0.21, -1.27, 2.21]}}, "other_routes_in_r²SCAN": ["Its top lies 0.01 eV under the given one's."], "run_times": ["r²SCAN relaxation in our DFT code (257 atoms): 65 s on 16 vCPUs (AMD EPYC).", "r²SCAN single point with a search for lower states in our DFT code, 5 runs (257 to 259 atoms): 111 to 179 s each on 16 vCPUs (AMD EPYC, Intel Xeon).", "sketches of the reaction's routes from a model of springs: 3 s on 2 vCPUs (AMD EPYC).", "searches for saddles and their ends with a learned potential, and not DFT (259 atoms): 167 s on one shared H100.", "r²SCAN single point in our DFT code, 2 runs (259 atoms): 34 to 85 s each on 16 vCPUs (AMD EPYC, Intel Xeon).", "r²SCAN relaxation of a reaction's end in our DFT code, 5 runs (257 to 259 atoms): 89 to 235 s each on 16 vCPUs (AMD EPYC, Intel Xeon).", "r²SCAN elastic band in our DFT code, 2 runs (259 atoms): 1,100 to 1,106 s each on 16 vCPUs (AMD EPYC).", "HSE06 relaxation in our DFT code (257 atoms): 22 s on one H200.", "HSE06 single point with a search for lower states in our DFT code (257 atoms): 37 s on one H200.", "HSE06 relaxation of a reaction's end in our DFT code, 2 runs (259 atoms): 593 to 897 s each on 16 vCPUs (AMD EPYC, Intel Xeon).", "HSE06 elastic band in our DFT code (259 atoms): 4,688 s on 32 vCPUs (Intel Xeon).", "HSE06 single point with a search for lower states in our DFT code, 2 runs (257 to 259 atoms): 35 s each on one H100.", "HSE06 single point with a search for lower states in our DFT code, 2 runs (259 atoms): 776 to 1,619 s each on 32 vCPUs (AMD EPYC 9755, Intel Xeon).", "HSE06 relaxation of a reaction's end in our DFT code (257 atoms): 16 s on one H100.", "HISS single point with a search for lower states in our DFT code, 3 runs (257 to 259 atoms): 49 to 53 s each on one H100.", "HISS single point with a search for lower states in our DFT code (257 atoms): 46 s on one H200.", "HISS single point with a search for lower states in our DFT code (259 atoms): 1,519 s on 32 vCPUs (AMD EPYC 9755).", "RPBE single point with a search for lower states in our DFT code, 5 runs (257 to 259 atoms): 91 to 233 s each on 16 vCPUs (AMD EPYC, Intel Xeon).", "r²SCAN+rVV10 single point with a search for lower states in our DFT code, 5 runs (257 to 259 atoms): 90 to 157 s each on 16 vCPUs (AMD EPYC).", "r²SCAN displacements of hydrogen in our DFT code, 3 runs (259 atoms): 241 to 384 s each on 16 vCPUs (AMD EPYC, Intel Xeon)."]}